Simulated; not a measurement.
{"formula": "KBa4U3O12", "space_group": "Im-3m", "property": "relaxed structure and formation energy", "method": {"name": "r²SCAN+U (U = 1 eV on uranium)", "program": "dft", "known_error": "On oxides and halides of Ce and uranium in our tests, it missed measured formation enthalpies by 0.04 eV per atom on average."}, "notes": ["A learned potential took the relaxation's first steps, and DFT finished it. No distortion of lower symmetry was looked for, except any that an order of spins or orbitals brings, so the crystal may be unstable against one.", "The values with spin–orbit coupling rest on a further run, with no atom moved and the spins started along c. All the others leave it out.", "The hull is built from a list of measured and predicted phases of these elements, in the same method. Most of those were relaxed by a learned potential and then loosely by DFT, which in a few left the potential's cell as it was.", "The energies of the metals with a U, and of O₂, F₂ and Cl₂, each have a shift that is fitted to measured formation enthalpies.", "A label such as O1 counts that element's sites, in the structure's order.", "The formation energy is relative to bcc K, bcc Ba, uranium's fitted energy and O₂'s fitted energy.", "Our list of phases has no other structure of this formula, so none was compared.", "The moments on uranium are the spins alone, without the orbital moment, which opposes the spin and is usually as large or larger. The real moments on uranium, and their order, may be quite different, or they may vanish.", "Uranium has no stable isotope, so this crystal is radioactive.", "The formation energy isn't corrected for spin–orbit coupling.", "In our tests on UO₂, CeO₂ and CeF₃, the gap in r²SCAN+U was about 1 to 3 eV too narrow (against the measured gaps in Chen and Kaltsoyannis, J. Phys. Chem. C 126, 11426, 2022; Lukens et al., Chemical Science, 2023; and Itoh et al., Journal of Luminescence, 2009).", "With spin–orbit coupling a gap in r²SCAN+U is usually too narrow, so it needn't be nearer the real one than the gap without.", "r²SCAN+U can choose the wrong magnetic order, or give one to a crystal that really has none."], "caution": "Some of these results are doubtful; see the notes after them.", "structure": {"cell": {"a": 8.9}, "sites": [["K", "2a", 0, 0, 0], ["Ba", "8c", 0.25, 0.25, 0.25], ["U", "6b", 0, 0.5, 0.5], ["O", "12d", 0.25, 0, 0.5], ["O", "12e", 0.2764, 0, 0]], "relaxed_in": "r²SCAN+U (U = 1 eV on uranium)", "before_relaxation": {"source": "a calculated one from the Alexandria database", "space_group": "Im-3m", "cell": {"a": 8.96}, "sites": [["K", "2a", 0, 0, 0], ["Ba", "8c", 0.25, 0.25, 0.25], ["U", "6b", 0, 0.5, 0.5], ["O", "12d", 0.25, 0, 0.5], ["O", "12e", 0.2769, 0, 0]]}}, "values": {"formation_energy_eV_per_atom": -3.308, "energy_above_hull_meV_per_atom": 28, "band_gap_eV": 2.53, "density_g_per_cm3": 7.04, "volume_Å3_per_atom": 17.62, "magnetic_order": "antiferromagnetic", "kind_of_order_is_decided_in_this_method": true, "net_moment_μB_per_formula_unit": 0.0, "band_gap_with_spin_orbit_eV": 2.06, "dimensions_of_bonding": 3, "is_polar": false, "nearest_neighbours_Å": {"U–O": 1.99, "K–O": 2.46, "Ba–O": 3.15}, "neighbours": {"K": "6 O at 2.46 Å [KO₆ octahedron]", "Ba": "12 O (6 at 3.15 and 6 at 3.16 Å) [BaO₁₂ cuboctahedron]", "U": "6 O (2 at 1.99 and 4 at 2.22 Å) [UO₆ octahedron, uneven bonds]", "O1": "2 U at 2.22 Å (180° apart) and 4 Ba at 3.15 Å", "O2": "1 U at 1.99 Å, 1 K at 2.46 Å and 4 Ba at 3.16 Å"}, "shortest_distances_of_other_pairs_Å": {"K–Ba": 3.85, "Ba–U": 3.85}, "lowest_mixture_of_other_formulas": [{"formula": "KBaUO4", "space_group": "I4mm", "share_of_atoms": 0.35, "formation_energy_eV_per_atom": -3.146, "structure_is_from": "Alexandria"}, {"formula": "Ba2U2O7", "space_group": "Imma", "share_of_atoms": 0.275, "formation_energy_eV_per_atom": -3.538, "structure_is_from": "the Materials Project"}, {"formula": "Ba17U11O42", "space_group": "P-1", "share_of_atoms": 0.219, "formation_energy_eV_per_atom": -3.412, "structure_is_from": "the Materials Project"}, {"formula": "Ba3UO6", "space_group": "P2_1/c", "share_of_atoms": 0.156, "formation_energy_eV_per_atom": -3.296, "structure_is_by_analogy": true}], "energy_above_that_mixture_meV_per_atom": 28}, "notes_on_the_results": {"notes": ["Through its 12 O, Ba shares faces with 6 Ba and 6 U, and corners with 12 Ba. Through its 6 O, U shares faces with 8 Ba, and corners with 4 U (U–O–U 180°). That count leaves out K.", "Occupations of the f shells' natural orbitals, out of 1 for each spin, with U = 1 eV on uranium: U, majority 0.99, 0.37, 0.18 × 2, 0.09 × 2, 0.05 and minority 0.30, 0.15 × 2, 0.08 × 2, 0.05, 0.00. These 5f orbitals are found without spin–orbit coupling, which would mix them, so the real states are combinations of them.", "The electrons with a U may settle in several states, and this is the lowest that a search found in this cell.", "Whether the band gap is direct is left open, since the calculated cell, of 40 atoms, is nearly 8 copies of a smaller one, whose bands it folds together.", "Its band edges weren't searched for again with spin–orbit coupling, so its gap with that may be too wide."]}, "run_times": {"relaxation_and_ground_state": ["The learned potential PET-OMat, first guess at the structure, which DFT may not use (20 atoms): 8 s on 4 vCPUs (AMD EPYC).", "r²SCAN+U single point, 10 runs: from 12 s (20 atoms, 3×3×3 k-mesh, light settings) to 2.0 min (20 atoms, 108 k-points, spin-polarised) on 4 vCPUs (Intel Xeon), summing to 8.7 min.", "r²SCAN+U single point, 4 runs (spin-polarised): from 19 s (40 atoms, 3×3×3 k-mesh, light settings) to 59 s (40 atoms, 54 k-points) on 16 vCPUs (Intel Xeon), summing to 2.5 min.", "r²SCAN+U search for the lowest filling of the orbitals, 2 runs (spin-polarised, light settings): 21 s (40 atoms, 4 k-points) and 2.8 min (20 atoms, 2×2×2 k-mesh) on 4 vCPUs (Intel Xeon).", "r²SCAN+U relaxation (20 atoms, 3×3×3 k-mesh, spin-polarised, 5 steps): 43 s on 16 vCPUs (Intel Xeon).", "r²SCAN+U single point with band energies, 3 runs (40 atoms, spin-polarised): from 52 s (3×3×3 k-mesh, bands at 10 k-points) to 62 s (54 k-points, bands at 27 k-points) on 16 vCPUs (Intel Xeon), summing to 2.9 min.", "r²SCAN+U+SOC single point with band energies (40 atoms, 3×3×3 k-mesh, bands at 10 k-points): 16 min on 16 vCPUs (Intel Xeon).", "Together these used 6.8 vCPU-hours."]}}